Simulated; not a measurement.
{"material": "an amorphous solid of 6.6% La₂O₃, 3.5% Nb₂O₅, 19.4% B₂O₃, 8.1% SiO₂, 62.4% MgO by moles", "nominal_atomic_percent": {"B": 12.8, "La": 4.37, "Mg": 20.53, "Nb": 2.29, "O": 57.34, "Si": 2.67}, "how_its_cells_were_made": "The learned potential PET-MAD-S 1.6 cooled 6 melts of about 102 atoms (starting temperature 2700 to 3300 K) at 74 to 91 K/ps, with its pressure corrected to DFT's, to 45% of their starting temperature, and then to 300 K in a few ps. VASP, in r²SCAN+rVV10 without spin, then relaxed each glass's atoms and volume at 0 K. Springs kept the hot anions from pairing. So fast a quench leaves more disorder than a real glass has, and the composition may really crystallise or unmix.", "cell": "Number 2 of 6. One cell's values scatter about the glass's.", "atoms_in_the_cell": {"B": 13, "La": 4, "Mg": 21, "Nb": 3, "O": 58, "Si": 2}, "structure": {"method": "A learned potential's quench, last relaxed in r²SCAN+rVV10 by our DFT code.", "cubic_cell_side_angstrom": 10.487, "positions_angstrom": {"B": [[1.54, 9.58, 3.13], [6.72, 8.83, 3.12], [7.53, 7.73, 10.28], [2.76, 7.23, 5.18], [6.56, 6.03, 4.53], [4.24, 2.46, 4.08], [10.06, 0.69, 1.56], [6.72, 2.88, 6.1], [1.0, 4.09, 5.94], [1.67, 8.07, 9.25], [8.8, 3.71, 1.79], [4.9, 7.09, 6.39], [5.03, 8.95, 1.42]], "La": [[5.15, 10.09, 5.87], [7.44, 0.35, 0.48], [6.99, 5.71, 8.07], [3.45, 1.25, 1.25]], "Mg": [[6.08, 3.64, 0.43], [6.04, 2.05, 8.48], [2.8, 8.41, 0.94], [6.43, 3.67, 3.39], [0.68, 3.13, 1.69], [1.18, 9.33, 6.39], [4.02, 4.03, 6.69], [9.76, 10.03, 3.9], [6.04, 6.3, 1.66], [2.03, 1.25, 5.22], [2.62, 6.41, 7.82], [9.39, 3.02, 4.93], [0.76, 5.5, 3.55], [10.36, 6.09, 7.07], [9.57, 8.34, 8.62], [0.63, 0.39, 9.4], [7.76, 8.1, 5.93], [4.9, 8.89, 9.06], [0.03, 7.74, 1.08], [3.71, 5.06, 3.52], [1.96, 3.39, 8.76]], "Nb": [[8.64, 0.69, 7.0], [2.81, 5.04, 0.65], [9.12, 3.18, 8.95]], "O": [[2.55, 0.73, 9.52], [1.29, 10.05, 4.47], [8.96, 0.55, 2.41], [1.77, 4.55, 6.99], [8.87, 2.76, 7.03], [6.68, 9.04, 4.41], [0.82, 7.28, 8.48], [4.07, 7.75, 5.34], [4.67, 7.68, 1.64], [0.8, 1.23, 1.94], [7.51, 9.75, 6.88], [6.0, 3.72, 6.93], [9.87, 6.5, 2.53], [6.75, 8.79, 9.91], [3.84, 1.23, 4.51], [6.26, 6.61, 5.71], [1.85, 6.64, 0.96], [6.63, 1.53, 6.44], [2.73, 9.69, 2.5], [3.98, 3.6, 4.8], [9.35, 0.9, 5.29], [10.2, 10.03, 7.7], [0.31, 2.32, 8.87], [9.5, 4.89, 8.44], [9.78, 0.39, 0.26], [4.83, 0.25, 8.2], [7.92, 5.97, 4.25], [4.9, 2.58, 2.87], [5.98, 9.61, 2.22], [1.84, 7.51, 6.16], [9.43, 3.41, 0.58], [4.65, 4.9, 1.16], [0.46, 9.01, 2.53], [5.69, 5.56, 3.59], [9.22, 8.22, 4.56], [8.89, 7.94, 10.41], [4.41, 9.67, 0.44], [8.7, 7.15, 7.33], [9.61, 3.66, 2.91], [3.03, 8.0, 9.08], [2.56, 0.2, 6.87], [7.17, 3.72, 9.3], [4.31, 5.94, 6.97], [2.91, 5.11, 9.29], [7.44, 3.96, 1.81], [3.55, 2.5, 7.86], [5.55, 1.84, 0.04], [7.5, 7.82, 2.53], [2.06, 4.4, 2.49], [1.11, 8.9, 10.19], [0.04, 4.96, 5.4], [2.47, 6.42, 4.15], [7.36, 3.28, 4.96], [6.94, 6.48, 10.4], [8.02, 1.27, 8.85], [1.01, 2.84, 5.41], [2.15, 3.24, 0.29], [5.4, 8.05, 7.32]], "Si": [[8.76, 7.14, 3.47], [3.34, 0.91, 8.14]]}}, "density": {"method": "The volume that VASP's r²SCAN+rVV10 gave after the learned potential's quench.", "known_error": "It was 4% from the measured density (root mean square) in 45 oxide glasses and dense films.", "g_per_cm3": 3.56}, "thermal_conductivity": {"method": "Calculated by the harmonic theory of Allen and Feldman, in r²SCAN+rVV10 without spin, by our plane-wave PAW DFT code. That relaxed the cell's atoms again at its volume, to 0.003 eV/Å, and found its force constants by perturbation theory, at 500 eV and Γ. They were interpolated to 4×4×4 wavevectors, with the long-ranged forces of the Born charges. A mode's diffusivity sums its couplings to the others by the heat flux, and we gave that sum's delta function a Gaussian's standard deviation of 1.3 meV, which is four spacings of the lower half of the modes. The modes have Bose–Einstein statistics, and the structure is frozen at every temperature. Anharmonicity, the long free paths of sound waves, any electrons' heat and a film's interfaces are left out.", "known_error": "It usually reads low, and it failed its check on films. For about 55 bulk oxide glasses at room temperature, it gave a median 0.8 of the measured value, and 0.65 to 1.1 for eight in ten. About a quarter of those were measured as diffusivities, which we multiplied by our own heat capacities. For 19 oxide and nitride films the median was 0.8 too, but that range was 0.5 to 1.6, and it predicted the changes between one laboratory's films no better than assuming none. In–Zn and In–Ga–Zn oxides read 0.45 to 0.75, and no oxide of Hf or Zr could be checked. Other temperatures are nearly unchecked, and the cold values can be much lower still, as Si₃N₄'s was at 100 K.", "at_300_k_w_per_m_k": 0.923, "along_x_y_and_z_at_300_k_w_per_m_k": [0.952, 0.89, 0.929], "by_temperature_w_per_m_k": {"100 K": 0.463, "150 K": 0.656, "200 K": 0.782, "250 K": 0.866, "300 K": 0.923, "400 K": 0.994, "500 K": 1.03, "600 K": 1.06}}, "dielectric_response": {"method": "Perturbation theory in r²SCAN+rVV10 by our DFT code, on a shifted 2×2×2 mesh, with the ions' part from the harmonic modes at Γ. One soft mode can dominate that part in a cell.", "known_error": "These weren't themselves checked against measurements. In 356 oxide cells both constants were a median 2% above those of a method in VASP, whose static constant erred by about 25% against measured oxides. That one was 1.6 to 1.8 times too high for five of nine films with much La or Zr, and only 0.4 to 0.6 of the four highest measured constants, those of Nb₂O₅, SrTa₂O₆, LaLuO₃ and a bismuth borate.", "electronic_dielectric_constant": 3.03, "static_dielectric_constant": 11.1, "mean_born_charges_e": {"B": 2.13, "La": 3.99, "Mg": 2.09, "Nb": 4.76, "O": -1.86, "Si": 3.04}}, "run_times": ["r²SCAN+rVV10 relaxation, perturbation theory with a field and Allen–Feldman sums in our DFT code (101 atoms): 444 s on 16 vCPUs (AMD EPYC)."]}